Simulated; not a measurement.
{"formula": "CsNb4Br11", "space_group": "Pmma", "property": "point defect", "of": {"defect": "O on Br's site", "site": ["Br", "4j", 0.0873, 0.5, 0.2224]}, "method": {"name": "r²SCAN+rVV10 supercell at one k-point, searched from several starting structures in PBEsol, corrected for its size, and set against HSE06's band edges", "program": "VASP 6.6.1, with our DFT code for the band edges and the permittivity, our DFT code for the search for higher spins, and pydefect 0.10.1 for the correction", "known_error": "Twenty-four acceptors' levels were 0.26 eV from measured ones on average, and mostly too deep; formation energies were 0.5 eV off for Schottky and Frenkel pairs, nearly all in halides, and a like calculation of neutral oxygen vacancies was 0.8 eV off."}, "notes": ["Br₂ and O₂ are taken as no richer than at 1000 K and 1 bar, and all else is at 0 K."], "caution": "Some of these results are doubtful; see the notes after them.", "structure": {"cell": {"a": 16.961, "b": 7.289, "c": 7.014}, "sites": [["Cs", "2e", 0.25, 0, 0.4954], ["Nb", "4g", 0, 0.2934, 0], ["Nb", "4j", 0.1388, 0.5, 0.8787], ["Br", "2f", 0.25, 0.5, 0.584], ["Br", "4i", 0.0849, 0, 0.1379], ["Br", "4j", 0.0873, 0.5, 0.2224], ["Br", "4k", 0.25, 0.2623, 0.0137], ["Br", "8l", 0.0778, 0.245, 0.6777]], "relaxed_in": "r²SCAN+rVV10", "starting_structure": "a measured one from the Crystallography Open Database"}, "values": {"host_band_gap_eV": 1.09, "stable_charges": null, "transition_levels": [{"charges": "+1/0", "above_valence_band_eV": null, "below_conduction_band_eV": null}, {"charges": "0/-1", "above_valence_band_eV": 0.75, "below_conduction_band_eV": 0.34}], "formation_energy_with_fermi_level_at_valence_band_top_eV": {"+1": null, "0": 1.06, "-1": 1.81}, "formation_energy_with_fermi_level_in_mid_gap_eV": 1.06, "growth_for_these_energies": {"favours_the_defect": "most", "chemical_potentials_from_elements_at_0_K_eV": {"O": -4.23, "Br": -1.43}, "in_equilibrium_with": ["solid Nb₃Br₈ from the Materials Project", "solid Cs₃Nb₂Br₉ (structure by analogy)", "solid NbO from the Materials Project"]}, "unpaired_electrons": {"+1": null, "0": 1, "-1": null}, "capture_of_a_carrier": {"charge_before": -1, "captures": "hole", "zero_phonon_line_eV": 0.75, "relaxation_energy_eV": null, "mean_phonon_energy_meV": null, "huang_rhys_factor": null, "classical_barrier_to_nonradiative_capture_eV": null, "emission_peak_if_radiative_eV": null, "emission_width_at_300_K_eV": null}}, "ground_state": {"method": "r²SCAN+rVV10", "program": "our DFT code", "energy_above_hull_meV_per_atom": 0, "magnetic_order": "none"}, "notes_on_the_results": {"notes": ["Charges from +1 to −1 were calculated, in a supercell of 64 atoms whose images lie 10.1 Å apart. There, at one mean-value k-point, away from Γ, VASP relaxed ten defect structures with PBEsol, and then, with r²SCAN+rVV10, the best at each charge that the defect held. A relaxation stops, often at its first step in the second functional, once it is predicted to gain under 4 meV more in the first or 8 meV in the second, and that gain is counted. One that runs out of steps may have up to 50 meV left. The size correction (after Kumagai and Oba) uses a static permittivity of 6.5 to 9.9 by axis, from our DFT code's perturbation theory with r²SCAN. That functional gives this crystal a direct gap of only 0.51 eV, so the permittivity is a rough one, from a coarse k-mesh that avoids the points of high symmetry. Of three sites it is on the one that is lowest at a charge of −1, by 0.85 and 0.95 eV in PBEsol. Its other charges were started only there, and on another site its levels may differ. Of the five sites that Br has, only three were calculated.", "Aligned by the mean electrostatic potential, HSE06's valence-band top lies 0.35 eV below r²SCAN+rVV10's, and its conduction-band bottom 0.29 eV above r²SCAN+rVV10's, whose gap is 0.46 eV with the supercell's settings. Unless it is said below, a deep level stays put while those edges move, so its depth changes by that edge's shift.", "At a charge of −1, with two unpaired electrons and 76% of the atoms' spin on two Nb, it has 3 Nb at 2.07 to 2.10 Å, where Br had 3 Nb at 2.56 to 2.63 Å, and lies 0.7 Å off the site. At a charge of 0, with one unpaired electron and 77% of the atoms' spin on two Nb, it has 3 Nb at 2.06 to 2.13 Å, where Br had 3 Nb at 2.56 to 2.63 Å, and lies 0.7 Å off the site. At a charge of +1, it has 3 Nb at 2.04 to 2.16 Å, where Br had 3 Nb at 2.56 to 2.63 Å, and lies 0.8 Å off the site.", "Where a closed shell's last filled and first empty orbitals lay close in energy and were at least partly localised, our DFT code relaxed it in r²SCAN+rVV10 both without spin and as a triplet. For the charge of +1, where they lay 0.16 eV apart, the triplet puts a hole into the valence band, and so isn't counted as a state of the defect; its total energy is 0.02 eV lower than the closed shell's. With the true, wider gap the defect might hold such a triplet, so the spin at +1 is unsure in r²SCAN+rVV10. For the charge of −1, where they lay 0.21 eV apart, the triplet was then relaxed in VASP too, and there it lies 0.16 eV lower than the closed shell, and so takes its place. The same test on that triplet gave a quintet, which was then relaxed in VASP too, and there it lies 0.05 eV higher than the triplet. So the spin at −1 is unsure in r²SCAN+rVV10. No state with opposed spins and no net moment was sought.", "At a charge of −1 the defect can capture a hole from the valence-band top, which frees 0.75 eV. The energy that the atoms then give to phonons is uncertain, since before they move the captured carrier may lie partly in a band, so it isn't given, and nor is what follows from it. Any error in HSE06's gap passes into these energies.", "This method gives each carrier all of its band edge's move from r²SCAN to HSE06, or none of it, though a carrier may really take a part. Carriers that several atoms near the defect share are given none, which may leave the calculated state too low at a charge of +1 and 0. So the energy at a charge of +1 turns on that, and isn't settled. That leaves the list of stable charges and the level (+1/0) unsettled.", "These numbers aren't settled, and are only for information. The charges that came out stable are +1, 0 and −1. With the Fermi level at the valence-band top, the formation energy came out at 0.96 eV at a charge of +1. Counted from the valence-band top, the runs put the level (+1/0) at 0.10 eV.", "Each charge's spin was chosen at a k-point that splits degenerate levels, and in PBEsol unless another came close there or a triplet was run as above, so a higher one may be the true one. Only the nearest neighbours are listed, so longer bonds may be left out.", "The remaining notes are on the crystal's structure and ground state.", "In r²SCAN+rVV10, a gap as narrow as this crystal's is often half the real one, or less."]}, "run_times": {"this_property": ["Our DFT code, r²SCAN single point (32 atoms, 12 k-points): 16 s on 4 vCPUs (AMD EPYC).", "Our DFT code, r²SCAN single point (32 atoms, 60 k-points): 17 s on 16 vCPUs (AMD EPYC).", "Our DFT code, r²SCAN single point with band energies, 3 runs (32 atoms): from 9 s (24 k-points, bands at 4 k-points) to 27 s (36 k-points, bands at 39 k-points) on 16 vCPUs (AMD EPYC), summing to 58 s.", "Our DFT code, HSE06 single point with band energies (32 atoms, 12 k-points, bands at 2 k-points): 3.6 min on 32 vCPUs (AMD EPYC).", "Our DFT code, r²SCAN DFPT permittivity and Born charges with their ground state (32 atoms, 12 k-points): 12 min on 16 vCPUs (Intel Xeon).", "Our DFT code, r²SCAN DFPT Γ-point phonons with their ground state (32 atoms, 12 k-points): 86 min on 16 vCPUs (AMD EPYC).", "pydefect, finite-size charge corrections, 16 runs: 2 to 4 s each on 4 vCPUs, summing to 49 s.", "Our DFT code, r²SCAN+rVV10 relaxation of a supercell's atoms, to compare its spins, 6 runs (64 atoms, 1 k-point): from 2.9 min (4 steps) to 42 min (spin-polarised, 5 steps) on 4 vCPUs (Intel Xeon), summing to 93 min.", "Its runs, timed or not, include those on the perfect crystal, and any on an element, but not those behind its hull of competing phases."]}}